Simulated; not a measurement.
{"formula": "Cs4CdP2", "space_group": "R-3m", "property": "electric field gradients and quadrupole couplings", "method": {"name": "r²SCAN+rVV10", "program": "dft", "known_error": "In our tests on 74 crystals, 83 quadrupole couplings of various elements lay typically 10% from the measured ones, and within 25% four times in five, though small ones can be far off."}, "notes": ["The gradients are for atoms at rest. Vzz is the tensor's principal value of largest size. A coupling is the size of eQVzz/h, for the isotope's tabulated quadrupole moment Q (Stone, IAEA, INDC(NDS)-0833, 2021). A site's number counts its element's sites in the structure's order."], "caution": "The crystal's structure or ground state is in some doubt; see the notes after the results.", "structure": {"cell": {"a": 6.172, "c": 28.113}, "sites": [["Cs", "6c", 0, 0, 0.2088], ["Cs", "6c", 0, 0, 0.384], ["Cd", "3a", 0, 0, 0], ["P", "6c", 0, 0, 0.085]], "relaxed_in": "r²SCAN+rVV10", "starting_structure": "a calculated one, made by putting other elements into a structure from the Materials Project or the Crystallography Open Database and relaxing it with the learned potential PET-OMat"}, "values": {"sites": {"Cs1": {"Vzz_1e21_V_per_m2": 0.062, "asymmetry": 0.0, "Vzz_axis": "along c (towards a neighbouring P)", "isotope": "133Cs", "quadrupole_coupling_size_MHz": 0.0052, "highest_NQR_line_MHz": 0.0011}, "Cs2": {"Vzz_1e21_V_per_m2": 12.5, "asymmetry": 0.0, "Vzz_axis": "along c", "isotope": "133Cs", "quadrupole_coupling_size_MHz": 1.04, "highest_NQR_line_MHz": 0.222}, "Cd": {"Vzz_1e21_V_per_m2": -33.4, "asymmetry": 0.0}, "P": {"Vzz_1e21_V_per_m2": 3.98, "asymmetry": 0.0}}}, "ground_state": {"method": "r²SCAN+rVV10", "program": "dft", "energy_above_hull_meV_per_atom": 0, "magnetic_order": "none"}, "notes_on_the_results": {"notes": ["The remaining notes are on the crystal's structure and ground state.", "At its size, the gap in r²SCAN+rVV10 is typically 20 to 40% too narrow, by our tests, and can be under half the real one."]}, "run_times": {"this_property": ["r²SCAN+rVV10 single point with electric field gradients (7 atoms, 196 k-points): 32 s on 4 vCPUs (Intel Xeon)."]}}